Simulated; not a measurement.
{"material": "Hf0.5Zr0.5O2 with Al on 12.5% of the cation sites and compensating vacancies on 3.12% of the O sites, as a (111) film at +2% biaxial strain", "wanted": "its permittivity, stiffness and piezoelectric constants", "series": ["Hf0.5Zr0.5O2 with 2n Al on cation sites and n anion vacancies, in a cell of 32 formula units, as a (111) film at +2% strain: the number n changes", "Hf0.5Zr0.5O2 with 4 Al on cation sites and 2 anion vacancies, in a cell of 32 formula units, as a (111) film: the strain changes", "Fluorite oxides with 4 Al on cation sites and 2 anion vacancies, in a cell of 32 formula units, as a (111) film at +2% strain: the host changes", "Hf0.5Zr0.5O2 with 4 X on cation sites and 2 anion vacancies, in a cell of 32 formula units, as a (111) film at +2% strain: the element X changes"], "method": "Plane-wave PAW DFT in our DFT code, at 0 K, in a neutral periodic cell of 32 formula units, Hf14Zr14Al4O62, with a smooth cutoff centred at 570 eV (510 in HSE06). Structures were searched with the learned potential PET-MAD, and relaxed on the forces of r²SCAN+rVV10. The cations are in one fixed quasi-random arrangement. Vacancies and guest anions are on the lowest sites that a search of each stress-free phase found. The search for the tetragonal phase leans against forms in which Hf and Zr lose their eighth bond, so such a form can lie lower. The film is a bulk cell with no surfaces, whose plane is held at this strain from the same composition's stress-free polar phase (positive is tensile). It can stretch and shear out of that plane. The other phases are clamped to that plane, each in the lowest of the orientations that fit it best. One that wasn't found may last in an orientation that fits less well. Values in r²SCAN, PBEsol and LDA are each relaxed again in that functional, on its own lattice. Gaps are between the last filled and the first empty level on four k-points that include Γ, after a search for lower electronic states, and HSE06's are on the r²SCAN+rVV10 structures. Optical permittivities and Born charges are by perturbation theory, on k-points that our DFT code refines. The ions' harmonic response, the stiffness and the Berry phases are by finite differences on the k-point (¼, ¼, ¼).", "definitions": "Permittivities are relative and at fixed strain, stiffnesses are at fixed field, and piezoelectric constants are the proper ones. All are those of one domain, with no part from moving walls, hopping defects or a change of phase. Axes 1, 2 and 3 are x, y and z, which lie along or near each cell's a, b and c. In the polar phase a is the long axis, and c points along the polarisation as counted from the fluorite structure. The tetragonal phase has a cell like the fluorite's, and its fourfold axis is that of its largest shift, which is usually a. d33f is along the normal of the film, with the plane across it clamped. A mean is a third of the trace. Stiffnesses are the slopes of the stress in the strained state, and C13 is that of σ3. The effective polar frequency is that at which one vibration with all the Born charges' strength would give the ions' part of the permittivity. The shifts are means along axis 3, for a field or a strain along it, and linearity is tested only there. Coordinations are Hoppe's effective ones.", "known_errors": ["Mean errors of r²SCAN+rVV10 against measurements at room temperature, with marks that were set beforehand: monoclinic and polar fluorites' static permittivity, 17% on 4 values (mark 25%); bulk yttria-stabilised zirconia's static permittivity, 21% on 4 values (mark 20%) and 44% on 1 change with doping, which misses; doped tetragonal and cubic films' static permittivity, 41% on 6 values (mark 25%), which misses; yttria-stabilised zirconia's optical permittivity, 9% on 1 value (mark 10%).", "For HfO2 and its alloys alone, the sizes were off by these amounts: static permittivity −31 to +145% (8 values).", "For ZrO2 and its alloys alone, the sizes were off by these amounts: static permittivity −11 to +27% (6 values); optical permittivity +9% (1 value).", "Laboratories differ by up to about half on these permittivities. Stiffnesses, piezoelectric constants, strained films and uncompensated vacancies weren't checked against measurements.", "Against denser k-meshes, in one or two doped cells, the semilocal permittivities, stiffnesses and e33 moved by 0.2% at most, and the shears' e by under 2%, but the one k-point splits tetragonal HfO2's two equal principal values by up to 6%.", "In 16 polar cells VASP, along our DFT code's patterns of shifts, differed on average by 2.9% in the ions' part of ε33, 3.7% in e33 and 0.6% in C33.", "In 3 doped hafnias, the standard deviation between two or three quasi-random arrangements was 0 to 2% in the monoclinic phase's mean static permittivity, 1 to 5% in the polar one's, 18 to 39% in the tetragonal one's and 7 to 43% in e33.", "In 5 doped zirconias, the standard deviation between two or three quasi-random arrangements was 0 to 1% in the monoclinic phase's mean static permittivity, 1 to 10% in the polar one's, 2 to 7% in the tetragonal one's and 3 to 32% in e33."], "doubts": ["Some of these results are doubtful; see the notes after them."], "phases": {"polar orthorhombic (Pca2₁)": {"not_found": "It relaxed to a structure nearer to the tetragonal phase. It ended 0.37 Å rms from the pure tetragonal phase, with 2 atoms over 0.7 Å from its sites, and 33% of the way to the polar phase."}, "tetragonal (P4₂/nmc)": {"orientation": "It has its fourfold axis at about 55° to the film's normal.", "mean_static_permittivity": {"r²SCAN+rVV10": 27.4, "PBEsol": 29.3}, "static_permittivity_normal_to_the_film": {"r²SCAN+rVV10": 23.0, "PBEsol": 27.3}, "static_permittivity's_principal_values": {"r²SCAN+rVV10": [19.8, 28.7, 33.7], "PBEsol": [21.6, 31.9, 34.4]}, "mean_optical_permittivity": {"r²SCAN+rVV10": 4.65, "PBEsol": 5.05}, "gap_eV": {"r²SCAN+rVV10": 4.33, "PBEsol": 3.83, "HSE06": 5.48}, "lattice_constants_A": {"r²SCAN+rVV10": [5.212, 5.059, 5.082], "PBEsol": [5.201, 5.051, 5.065]}, "share_of_Hf_and_Zr_with_eight_bonds_of_those_that_vacancies_allow": {"r²SCAN+rVV10": 0.43, "PBEsol": 0.29}, "no_value": {"r²SCAN": "Its stress-free polar phase wasn't found, so the film has no plane.", "LDA": "Its stress-free polar phase wasn't found, so the film has no plane."}, "what_explains_them_in_r²SCAN+rVV10": {"angles_deg": [91.0, 91.9, 91.8], "volume_per_cation_site_A3": 33.46, "density_g_per_cm3": 7.562, "by_element": {"Al": {"coordination": 4.4, "bond_A": 1.839, "bader_charge_e": 2.58, "mean_born_charge_e": 3.2, "shift_against_O_pm_per_MV_per_cm": 0.71}, "Hf": {"coordination": 6.3, "bond_A": 2.121, "bader_charge_e": 2.73, "mean_born_charge_e": 5.12, "shift_against_O_pm_per_MV_per_cm": 1.08}, "Zr": {"coordination": 6.6, "bond_A": 2.153, "bader_charge_e": 2.69, "mean_born_charge_e": 5.25, "shift_against_O_pm_per_MV_per_cm": 1.22}, "O": {"coordination": 3.0, "bond_A": 2.086, "bader_charge_e": -1.39, "mean_born_charge_e": -2.55}}, "mean_stress_in_the_plane_GPa": 5.0, "anions'_mean_tetragonal_shift_along_a_b_c_A": [0.32, 0.04, 0.03], "vacancies'_and_guest_anions'_sites": [{"what": "anion vacancy", "bonded_sites": ["Al", "Al", "Hf", "Zr"], "nearest_dopant_A": 2.0, "nearest_vacancy_A": 3.3}, {"what": "anion vacancy", "bonded_sites": ["Al", "Hf", "Hf", "Zr"], "nearest_dopant_A": 2.1, "nearest_vacancy_A": 3.3}], "effective_polar_frequency_per_cm": 266, "ions'_part_of_the_permittivity_33": {"linear": 26.7, "between fields of ±1 MV/cm": 26.8}}}, "monoclinic (P2₁/c)": {"orientation": "It has its long axis (when stress-free) at about 55° to the film's normal, its twofold axis at about 55° to the film's normal and the normal within its obtuse angle.", "mean_static_permittivity": {"r²SCAN+rVV10": 22.3, "PBEsol": 26.4}, "static_permittivity_normal_to_the_film": {"r²SCAN+rVV10": 23.2, "PBEsol": 27.5}, "static_permittivity's_principal_values": {"r²SCAN+rVV10": [16.2, 20.0, 30.8], "PBEsol": [16.8, 21.1, 41.2]}, "mean_optical_permittivity": {"r²SCAN+rVV10": 4.67, "PBEsol": 5.07}, "gap_eV": {"r²SCAN+rVV10": 4.0, "PBEsol": 3.49, "HSE06": 5.05}, "lattice_constants_A": {"r²SCAN+rVV10": [5.1, 5.311, 4.9], "PBEsol": [5.094, 5.31, 4.891]}, "no_value": {"r²SCAN": "Its stress-free polar phase wasn't found, so the film has no plane.", "LDA": "Its stress-free polar phase wasn't found, so the film has no plane."}, "what_explains_them_in_r²SCAN+rVV10": {"angles_deg": [90.1, 95.5, 90.2], "volume_per_cation_site_A3": 33.03, "density_g_per_cm3": 7.661, "by_element": {"Al": {"coordination": 5.3, "bond_A": 1.908, "bader_charge_e": 2.59, "mean_born_charge_e": 3.38, "shift_against_O_pm_per_MV_per_cm": 0.78}, "Hf": {"coordination": 6.4, "bond_A": 2.111, "bader_charge_e": 2.7, "mean_born_charge_e": 5.09, "shift_against_O_pm_per_MV_per_cm": 1.23}, "Zr": {"coordination": 6.5, "bond_A": 2.133, "bader_charge_e": 2.67, "mean_born_charge_e": 5.15, "shift_against_O_pm_per_MV_per_cm": 0.81}, "O": {"coordination": 3.2, "bond_A": 2.087, "bader_charge_e": -1.38, "mean_born_charge_e": -2.53}}, "mean_stress_in_the_plane_GPa": 0.3, "vacancies'_and_guest_anions'_sites": [{"what": "anion vacancy", "bonded_sites": ["Al", "Hf", "Hf", "Zr"], "nearest_dopant_A": 2.3, "nearest_vacancy_A": 5.4}, {"what": "anion vacancy", "bonded_sites": ["Al", "Hf", "Zr"], "nearest_dopant_A": 2.1, "nearest_vacancy_A": 5.4}], "effective_polar_frequency_per_cm": 306, "ions'_part_of_the_permittivity_33": {"linear": 17.2, "between fields of ±1 MV/cm": 26.7}}}}, "changes": {"from": "Hf0.5Zr0.5O2 with Al on 12.5% of the cation sites and compensating vacancies on 3.12% of the O sites, as a (111) film at 0% biaxial strain", "the tetragonal phase's static permittivity normal to the film, with its fourfold axis at about 55° to the film's normal": {"r²SCAN+rVV10": 0.6, "PBEsol": 3.3, "methods_agree_on_the_sign": "yes", "note": "In at least one method the other case's tetragonal cell is far from its pure phase."}}, "r²SCAN+rVV10_structure_of_the_tetragonal_phase": {"cell_A": [[10.424, -0.079, -0.106], [-0.242, 10.114, -0.106], [-0.242, -0.079, 10.161]], "fractional_positions": {"Al": "0.0264 0.9915 0.0111; 0.2191 0.4845 0.2554; 0.5130 0.5319 0.4531; 0.4769 0.7787 0.7623", "Hf": "0.0178 0.0175 0.4926; 0.9960 0.2261 0.7658; 0.9972 0.4953 0.5032; 0.0112 0.7523 0.2520; 0.2679 0.2621 0.4982; 0.2380 0.7536 0.4993; 0.5074 0.2687 0.2641; 0.4544 0.2544 0.7758; 0.5200 0.5368 0.9660; 0.4886 0.7591 0.2635; 0.7384 0.0095 0.7442; 0.7201 0.2634 0.9740; 0.7618 0.2324 0.4770; 0.7645 0.7648 0.9803", "Zr": "0.9921 0.2268 0.2300; 0.9871 0.4790 0.9961; 0.0072 0.7593 0.7662; 0.2571 0.0088 0.2513; 0.2450 0.9962 0.7530; 0.2631 0.2719 0.0382; 0.2239 0.4906 0.7718; 0.2614 0.7434 0.0127; 0.5136 0.0027 0.0183; 0.5084 0.0026 0.5089; 0.7568 0.9826 0.2394; 0.7574 0.4986 0.2293; 0.7525 0.5163 0.7340; 0.7663 0.7462 0.5053", "O": "0.1491 0.1239 0.1166; 0.1186 0.1447 0.3724; 0.1496 0.1396 0.6257; 0.0793 0.0760 0.8628; 0.1088 0.3819 0.1455; 0.1816 0.4143 0.4107; 0.0692 0.3866 0.6556; 0.1232 0.3455 0.8975; 0.1953 0.6421 0.1813; 0.0848 0.6458 0.4050; 0.1625 0.6303 0.6445; 0.1172 0.6067 0.9104; 0.1084 0.8695 0.1147; 0.1468 0.8911 0.3722; 0.0973 0.8840 0.6223; 0.1735 0.8443 0.8613; 0.4071 0.1426 0.1250; 0.3639 0.1411 0.3737; 0.3942 0.1137 0.6335; 0.3248 0.1478 0.8770; 0.3461 0.3829 0.1958; 0.4555 0.3655 0.4398; 0.3366 0.3721 0.6609; 0.3752 0.3932 0.9143; 0.4287 0.6518 0.0918; 0.3783 0.6363 0.4242; 0.3708 0.6361 0.8347; 0.3597 0.8887 0.1328; 0.3870 0.8865 0.3817; 0.3497 0.8428 0.6431; 0.4155 0.8921 0.8807; 0.6707 0.1215 0.1160; 0.6105 0.1080 0.3670; 0.6479 0.1376 0.6156; 0.5798 0.1412 0.8764; 0.5888 0.3715 0.0937; 0.6800 0.3492 0.3387; 0.6142 0.3932 0.8279; 0.6900 0.5967 0.0660; 0.5887 0.5922 0.3084; 0.6300 0.5927 0.5770; 0.6112 0.6718 0.8379; 0.6026 0.8682 0.1410; 0.6387 0.8535 0.3932; 0.5868 0.8837 0.6562; 0.6764 0.9209 0.9095; 0.9163 0.0650 0.1263; 0.8685 0.1117 0.3634; 0.8958 0.1189 0.6143; 0.8362 0.1426 0.8641; 0.8556 0.3421 0.1118; 0.9265 0.3548 0.3745; 0.8084 0.3848 0.5996; 0.8693 0.3813 0.8584; 0.9358 0.5881 0.1506; 0.8393 0.6058 0.3850; 0.9014 0.6252 0.6297; 0.8672 0.6287 0.8741; 0.8407 0.8193 0.1619; 0.9032 0.8650 0.4019; 0.8407 0.8588 0.6668; 0.9287 0.8680 0.9167"}}, "notes_on_the_results": {"doubts": ["In every method the tetragonal cell has distorted with the cell's own period, and only 29 to 43% of the Hf and Zr that could have eight bonds keep them. That can halve its permittivity.", "The monoclinic phase's ions don't respond linearly to fields of ±1 MV/cm in r²SCAN+rVV10, so its linear values may hold only for much smaller ones."]}, "run_times": ["one phase's search with PET-MAD, and its r²SCAN+rVV10 relaxations in our DFT code, 3 runs (94 atoms): 1,389 to 1,976 s each on 4 vCPUs (AMD EPYC).", "one phase's search with PET-MAD, and its r²SCAN+rVV10 relaxations in our DFT code, 3 runs (94 atoms): 2,307 to 4,820 s each on 8 vCPUs (AMD EPYC).", "one phase's r²SCAN+rVV10 relaxations in our DFT code as a clamped film, with starts and steps from PET-MAD, 3 runs (94 atoms): 382 to 1,616 s each on 8 vCPUs (Intel Xeon).", "r²SCAN+rVV10 relaxations and responses to fields and strains, for 2 phases, in our DFT code (94 atoms): 2,066 s on 16 vCPUs (AMD EPYC).", "the phases relaxed again in r²SCAN, in our DFT code, with steps from PET-MAD (94 atoms): 518 s on 8 vCPUs (Intel Xeon).", "the phases relaxed again in PBEsol, in our DFT code, with steps from PET-MAD (94 atoms): 183 s on 8 vCPUs (Intel Xeon).", "PBEsol relaxations and responses to fields and strains, for 2 phases, in our DFT code (94 atoms): 1,782 s on 16 vCPUs (Intel Xeon).", "the phases relaxed again in LDA, in our DFT code, with steps from PET-MAD (94 atoms): 159 s on 8 vCPUs (Intel Xeon).", "HSE06 single points in our DFT code, with a search for lower electronic states (94 atoms): 20 s on one H100."]}